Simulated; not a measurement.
{"formula": "Ac2AgIn3", "space_group": "Cm", "property": "Bader charges", "method": {"name": "r²SCAN, with Bader's analysis of the density", "program": "our DFT code", "known_error": "In our tests on over 100 crystals, our DFT code's and VASP's mean charges of an element differed by 0.01 e in the median, and by about 0.3 e at most, in perchlorates, where our DFT code's match a calculation with all the electrons."}, "notes": ["Sites are numbered by element in the order of the structure's list, and are given only where an element's atoms differ by 0.05 e or more.", "A Bader charge is not an oxidation state: in a salt it's usually smaller, and in an alloy it also counts how the atoms share the space.", "Our own script averages the atoms' charges, and gives any maximum of the density on a bond between two like atoms of a non-metal or metalloid to those atoms.", "Electrons between the atoms, as in an electride, count as an atom's unless the density has a maximum there.", "The values leave out spin–orbit coupling."], "values": {"mean_charges_e": {"Ac": 1.51, "Ag": -0.86, "In": -0.72}, "charges_of_unlike_sites_e": {"In1": -0.79, "In2": -0.73, "In3": -0.64}, "mean_basin_volumes_Å3": {"Ac": 29.2, "Ag": 27.3, "In": 30.5}}, "structure": {"cell": {"a": 11.737, "b": 5.082, "c": 8.217, "beta": 133.66}, "sites": [["Ac", "2a", 0, 0, 0], ["Ac", "2a", 0.0728, 0, 0.5771], ["Ag", "2a", 0.3646, 0, 0.5618], ["In", "2a", 0.3735, 0, 0.1835], ["In", "2a", 0.6895, 0, 0.9857], ["In", "2a", 0.7038, 0, 0.4005]], "relaxed_in": "r²SCAN", "starting_structure": "a calculated one from the Alexandria database"}, "ground_state": {"method": "r²SCAN", "program": "our DFT code", "energy_above_hull_meV_per_atom": 9, "magnetic_order": "none"}, "run_times": {"this_property": ["Our DFT code, r²SCAN single point with Bader charges (6 atoms, 500 k-points): 80 s on 4 vCPUs (Intel Xeon)."]}}